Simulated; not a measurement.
{"formula": "Na2ZrSnSe4", "space_group": "P2/m", "property": "orbital make-up of the electronic states", "method": {"name": "r²SCAN+rVV10, with Löwdin's projections of the states", "program": "our DFT code", "known_error": "In our tests on 61 crystals, our DFT code and VASP agreed within 0.05 eV on a centre and 1 point on a share nine times in ten, but another choice of orbitals often changes a share by 10 to 60% of itself, and typically moves a centre by 0.1 eV, or by 0.3 for an early metal's d and 0.7 for a metal's p."}, "notes": ["Our DFT code projects the states on free atoms' orbitals, made orthogonal by Löwdin's method, and our own script averages over energy, so counts and shares are approximate.", "A shell's centre is the mean energy of the middle 80% of its filled states, over all its element's atoms, and its marks are the means around their 10% and 90% points. Its count includes its share of the bonds, so a formally empty shell has one too.", "Energies are from the Fermi level, and states are counted down to −17 eV. A shell may have gaps between its marks, so its centre is a mean and needn't be a level. Weight in a distant band can pull a mark far out, and the centre too.", "Densities of states are of both spins, and are converged to about 5%, except beside narrow peaks and in dips. Those at the Fermi level are averaged over about 0.1 eV, so beside a steep edge they take in its tail.", "The rest of the states lies in shells that aren't named, such as most elements' outer s, or in no orbital, as between the atoms. Most metals' empty p shells aren't projected on, so their neighbours' counts and shares take in part of that weight.", "These states are calculated without spin–orbit coupling, which would split Se 4p and Sn 5p."], "caution": "The crystal's structure or ground state is in some doubt; see the notes after the results.", "values": {"filled_shells": {"Zr 4d": {"electrons_per_atom": 2.6, "centre_eV": null, "lower_mark_eV": null, "upper_mark_eV": -1.2}, "Sn 5s": {"electrons_per_atom": 1.8, "centre_eV": -5.9, "lower_mark_eV": -9.5, "upper_mark_eV": -0.7}, "Sn 5p": {"electrons_per_atom": 1.7, "centre_eV": null, "lower_mark_eV": null, "upper_mark_eV": -2.7}, "Se 4p": {"electrons_per_atom": 4.8, "centre_eV": -3.38, "lower_mark_eV": -5.2, "upper_mark_eV": -1.8}}, "states_at_the_fermi_level_per_eV_per_atom": 0.082, "mean_states_per_eV_per_atom_in_ranges_from_the_fermi_level": {"−1.5 to 0 eV": 0.15, "−0.3 to 0 eV": 0.056, "0 to 0.3 eV": 0.14, "0 to 1.5 eV": 0.4}, "shares_at_the_fermi_level_percent": {"Zr 4d": 60, "Se 4p": 23, "Sn 5s": 9, "the rest": 8}, "states_at_the_fermi_level_per_eV_per_atom_of_its_element": {"Zr 4d": 0.4, "Sn 5s": 0.057, "Sn 5p": 0.003, "Se 4p": 0.037}}, "structure": {"cell": {"a": 7.119, "b": 4.013, "c": 7.214, "beta": 108.25}, "sites": [["Na", "1a", 0, 0, 0], ["Na", "1f", 0, 0.5, 0.5], ["Zr", "1e", 0.5, 0.5, 0], ["Sn", "1g", 0.5, 0, 0.5], ["Se", "2m", 0.2768, 0, 0.7745], ["Se", "2n", 0.2699, 0.5, 0.2327]], "relaxed_in": "r²SCAN+rVV10", "starting_structure": "a calculated one from the Alexandria database"}, "ground_state": {"method": "r²SCAN+rVV10", "program": "our DFT code", "energy_above_hull_meV_per_atom": 32, "magnetic_order": "none"}, "notes_on_the_results": {"notes": ["Part of Zr 4d lies far down, among the s bands, which pull its lower mark down to −9.5 eV, and can pull its centre too, which comes out at −3.74 eV, so neither is given as a value.", "Part of Sn 5p lies far down, among the s bands, which pull its lower mark down to −13.5 eV, and can pull its centre too, which comes out at −5.35 eV, so neither is given as a value.", "Within 1.5 eV of the Fermi level the density of states, per eV and atom and averaged over about 0.1 eV, is highest (0.83) at the upper end of that range. Within 1.5 eV of the Fermi level it is lowest (0.053) at −0.10 eV.", "The remaining notes are on the crystal's structure and ground state.", "The ground state's bands, in r²SCAN+rVV10, touch or overlap only slightly, and that functional can close a real gap."]}, "run_times": {"this_property": ["Our DFT code, r²SCAN+rVV10 single point with density of states (8 atoms, 270 k-points, 1,600-point k-mesh for the density of states): 59 s on 16 vCPUs (Intel Xeon)."]}}